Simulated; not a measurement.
{"step": "C2H5* → C2H4* + H*", "face": "CoAl(110)", "about": "Part of a network of reactions for the thermal atomic layer deposition of CoAl on itself. The slab was cut from the crystal at rev-vdW-DF2's lattice (a = 2.839 Å), and is 6.2 Å thick, with its lowest 50% of atoms held and Al and Co outermost. It's the face that NiAl and RhAl have lowest in rev-vdW-DF2, and its surface energy is 5% above that of CoAl's own lowest, (210), at the middle of the film's range of chemical potentials. In rev-vdW-DF2's tests of this slab with Cl, CO and an adatom, a finer k-mesh than the energies' moved an energy of adsorption by up to 0.02 eV (0.8%), a wider cell (where the site was the same) by 0.006 eV (0.3%), and more held layers by 0.04 eV (1.9%), where the percentages are of those energies' mean size. The clean slab has no moment in rev-vdW-DF2, but r²SCAN+rVV10 has a magnetic state that is 41 meV an atom lower, which isn't used.", "method": "Plane-wave PAW DFT in our DFT code. rev-vdW-DF2 made the structures and vibrations, from starts that learned potentials proposed, and r²SCAN+rVV10, optB88-vdW and RPBE are single points on those structures. optB88-vdW is close kin to rev-vdW-DF2, so their agreement shows little, and RPBE has no dispersion, so it binds large fragments too weakly. A star marks what is adsorbed. Each fragment is alone in its cell on a clean face, where a film that grows is crowded and rough. Energies are electronic, with no zero-point energy unless they say so. The slab is Al32Co32, with its lowest 32 atoms held, in a cell of 0.91 nm² by 22.5 Å, with a dipole correction. Its k-mesh is 2×2 shifted for structures and 3×3 shifted for energies, which are extrapolated from a Gaussian smearing of 0.2 eV. Each energy had a search for lower electronic states. rev-vdW-DF2's also tested for a magnet, and the other methods have spin only where it found one. Wavenumbers are with the slab held still, so by the reduced mass the stretch of a bond to one of its atoms is too low, by up to about half where that atom is much the lighter. Reactants and products are each at their lowest found, and apart, from runs that aren't among those timed here. Atoms count as bonded within 1.22 times the sum of their covalent radii plus 0.1 Å, and hollows of different stacking aren't told apart.", "search": "The learned potential PET-MAD began 18 scans and 40 guesses with the bonds half made, and refined the lowest, which it also tried at 24 other places. Another learned potential climbed from 32 copies of the lowest tops. DFT tried 1 of the lowest paths, and a lower one may exist. Moves between sites and conformers are taken to be faster than the step. One calculator jumped between all these structures, which is the likely cause of any warning on its trajectory's energy.", "known_errors": ["Against 15 barriers of small molecules on Ru, Rh, Ir and NiAl, derived from measurements (three are those of functionals that match molecular beams, one of them RPBE), the mean absolute error was 0.41 eV (46% of the mean size) in rev-vdW-DF2, 0.50 (55%) in r²SCAN+rVV10, 0.35 (39%) in optB88-vdW and 0.16 (18%) in RPBE. On average rev-vdW-DF2 put the 7 from the gas 0.56 eV (77%) too low, the 5 splittings on the surface 0.29 eV (31%) too low and the 3 recombinations 0.28 eV (22%) too high. In rev-vdW-DF2, 29 differences between them of over 0.2 eV (0.87 on average) were 58% off, and 86% had the right sign. So rev-vdW-DF2 missed our pass mark (0.2 eV and 25%, with differences under 50% off and 85% right in sign). RPBE met it. Trends between faces are barely tested. No measured case had a halogen, a precursor or a large ligand, or was on Mo or a silicide.", "A random 162 steps were searched again on PET-MAD alone, about three times as hard and from another seed. In rev-vdW-DF2 its top was over 0.1 eV lower (about 14% of a typical barrier) in 24, and that much higher in 11. Only 10 of the lower ones were converged saddles that lead to the products, and those were at most 0.5 eV lower.", "As a test of the program alone, VASP made r²SCAN+rVV10 single points on the same structures for 1099 steps of smaller fragments without spin. Its barriers differed from our DFT code's by a mean 0.004 eV (0.6% of their mean size), and by at most 0.03."], "outcome": "The top is a saddle that was converged on DFT's forces, with a negative curvature along its mode. DFT relaxations from its two sides gave the structures before and after it. Those could stop at 0.05 eV/Å, so either may be a shelf and no true minimum.", "top_above_the_reactants_eV": {"rev-vdW-DF2": 0.17, "r²SCAN+rVV10": 0.14, "optB88-vdW": 0.28, "RPBE": 0.32, "range": "0.18 eV, 79% of their mean size (0.14 eV without RPBE)"}, "reaction_energy_eV": {"rev-vdW-DF2": -0.72, "r²SCAN+rVV10": -0.82, "optB88-vdW": -0.62, "RPBE": -0.54, "range": "0.28 eV, 41% of their mean size (0.20 eV without RPBE)", "signs": "agree"}, "rates": {"about": "By transition-state theory, at kT/h over the highest in free energy of the top and the two sides, with no tunnelling, diffusion or count of equivalent paths. Where two fragments meet, a constant is per site, and is to be multiplied by both coverages. The adsorbate's atoms vibrate harmonically on a rigid slab, with imaginary modes and those under 50 cm⁻¹ raised to that, which understates the entropy of what is loosely bound.", "°C": [200, 300, 400], "forward": {"rev-vdW-DF2_zero_point_change_to_the_top_eV": -0.1, "rev-vdW-DF2_prefactor_over_the_top_at_300_°C_per_s": "1.3e+12", "log10_rate_constant_per_s": {"rev-vdW-DF2": [11.3, 11.5, 11.6], "r²SCAN+rVV10": [11.6, 11.7, 11.8], "optB88-vdW": [10.2, 10.5, 10.8], "RPBE": [9.7, 10.1, 10.4], "range": [1.9, 1.6, 1.4], "range_without_RPBE": [1.4, 1.2, 1.0]}}, "backward": {"rev-vdW-DF2_zero_point_change_to_the_top_eV": 0.02, "rev-vdW-DF2_prefactor_over_the_top_at_300_°C_per_s": "6.2e+12", "log10_rate_constant_per_s": {"rev-vdW-DF2": [3.1, 4.8, 6.0], "r²SCAN+rVV10": [2.3, 4.2, 5.5], "optB88-vdW": [3.0, 4.8, 6.0], "RPBE": [3.4, 5.1, 6.2], "range": [1.1, 0.9, 0.7], "range_without_RPBE": [0.8, 0.6, 0.5]}}}, "in_rev-vdW-DF2": {"apart": {"C2H5*": "C to 1 Al and 2 Co", "C2H4*": "C to 1 Co; C to 1 Al and 2 Co; H to 1 Co", "H*": "H to 2 Co"}, "along_the_path": {"before": {"eV_against_the_top_on_the_structures_mesh": -0.05, "parting_C4–H5_Å": 1.21, "bonded": "C to 1 Al and 2 Co; H to 1 Co (×2); C to 1 Co"}, "top": {"eV_against_the_top_on_the_structures_mesh": 0.0, "parting_C4–H5_Å": 1.44, "bonded": "C to 1 Al and 2 Co; H to 1 Co (×2); C to 1 Co"}, "after": {"eV_against_the_top_on_the_structures_mesh": -0.6, "parting_C4–H5_Å": 2.48, "bonded": "C to 1 Al and 2 Co; H to 1 Co; C to 1 Co; H to 1 Al and 2 Co"}}, "at_the_top": {"bonds_to_the_slab_Å": {"C1–Co(s)": [2.1, 2.17], "C1–Al(s)": [2.28], "H3–Co(s)": [1.83], "C4–Co(s)": [2.06], "H5–Co(s)": [1.57]}, "own_bonds_Å": {"C1–H2": 1.11, "C1–H3": 1.15, "C1–C4": 1.48, "C4–H6": 1.1, "C4–H7": 1.1}, "bader_charge_e": -0.58, "bader_charges_e": {"C1": -0.48, "H2": 0.01, "H3": 0.01, "C4": -0.11, "H5": -0.1, "H6": 0.04, "H7": 0.05}, "work_function_eV": {"clean": 5.0, "with_it": 4.29}, "d_band_centre_of_the_bonded_atoms_when_clean_eV": -0.72, "largest_move_of_a_slab_atom_Å": 0.25, "wavenumbers_cm-1": "744i 148 181 284 355 457 525 711 893 1007 1040 1121 1133 1192 1302 1422 1735 2423 2836 2968 3032", "structure_Å": "C1 0.00 0.00 1.54; H2 0.75 -0.68 2.01; H3 -1.04 -0.47 1.71; C4 0.12 1.37 2.09; H5 0.63 2.41 1.24; H6 -0.81 1.83 2.46; H7 0.95 1.50 2.80; Al(s) 1.29 -0.91 -0.10; Co(s) 0.39 1.43 0.05; Co(s) -1.23 -0.73 -0.09"}}, "run_times": ["a search for a fragment's poses with the learned potential PET-MAD (71 atoms): 246 s on 16 vCPUs (AMD EPYC).", "a search for a step's saddles with the learned potential PET-MAD (71 atoms): 394 s on 16 vCPUs (AMD EPYC).", "rev-vdW-DF2 search for a saddle and its ends in our DFT code, with the learned potential PET-MAD choosing the steps (71 atoms): 289 s on 16 vCPUs (AMD EPYC).", "rev-vdW-DF2 relaxation of a slab in our DFT code (64 atoms): 17 s on 16 vCPUs (AMD EPYC).", "rev-vdW-DF2 single point on a slab in our DFT code, with a search for lower electronic states, 3 runs (64 to 71 atoms): 11 to 672 s each on 16 vCPUs (AMD EPYC).", "r²SCAN+rVV10 single point on a slab in our DFT code, with a search for lower electronic states, 2 runs (64 to 71 atoms): 62 to 112 s each on 16 vCPUs (AMD EPYC).", "optB88-vdW single point on a slab in our DFT code, with a search for lower electronic states, 2 runs (64 to 71 atoms): 23 to 50 s each on 16 vCPUs (AMD EPYC).", "RPBE single point on a slab in our DFT code, with a search for lower electronic states, 2 runs (64 to 71 atoms): 15 to 33 s each on 16 vCPUs (AMD EPYC).", "searches for saddles and their ends with a learned potential, and not DFT (71 atoms): 18 s on one shared H100.", "rev-vdW-DF2 force constants of an adsorbate by finite differences in our DFT code, 2 runs (71 atoms): 222 to 317 s each on 16 vCPUs (AMD EPYC)."]}